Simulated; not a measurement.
{"formula": "Ba3Sn2P4", "space_group": "P2_1/c", "property": "orbital make-up of the electronic states", "method": {"name": "r²SCAN+rVV10, with Löwdin's projections of the states", "program": "our DFT code", "known_error": "In our tests on 61 crystals, our DFT code and VASP agreed within 0.05 eV on a centre and 1 point on a share nine times in ten, but another choice of orbitals often changes a share by 10 to 60% of itself, and typically moves a centre by 0.1 eV, or by 0.3 for an early metal's d and 0.7 for a metal's p."}, "notes": ["Our DFT code projects the states on free atoms' orbitals, made orthogonal by Löwdin's method, and our own script averages over energy, so counts and shares are approximate.", "A shell's centre is the mean energy of the middle 80% of its filled states, over all its element's atoms, and its marks are the means around their 10% and 90% points. Its count includes its share of the bonds, so a formally empty shell has one too.", "Energies are from the valence-band top, and states are counted down to −17 eV. A shell may have gaps between its marks, so its centre is a mean and needn't be a level. Weight in a distant band can pull a mark far out, and the centre too.", "The shares of the highest filled and the lowest empty state are means over any states that are degenerate with them. Those within 0.3 eV can differ, since a flatter band nearby can outweigh that state.", "The rest of the states lies in shells that aren't named, such as most elements' outer s, or in no orbital, as between the atoms. Most metals' empty p shells aren't projected on, so their neighbours' counts and shares take in part of that weight.", "The empty d shell of Ba is projected on for the shares, and not for the counts.", "The d shell of Ba is wide enough to take in part of the neighbours' states, so its weight in the filled states can be too high.", "These states are calculated without spin–orbit coupling, which would split Ba 5p and Sn 5p."], "caution": "The crystal's structure or ground state is in some doubt; see the notes after the results.", "structure": {"cell": {"a": 7.906, "b": 19.331, "c": 7.878, "beta": 112.82}, "sites": [["Ba", "4e", 0.1813, 0.1955, 0.0515], ["Ba", "4e", 0.233, 0.0614, 0.5481], ["Ba", "4e", 0.2968, 0.688, 0.9302], ["Sn", "4e", 0.2276, 0.5055, 0.5542], ["Sn", "4e", 0.3542, 0.6203, 0.413], ["P", "4e", 0.0268, 0.5571, 0.7099], ["P", "4e", 0.0694, 0.6793, 0.1989], ["P", "4e", 0.4421, 0.1897, 0.8166], ["P", "4e", 0.4688, 0.072, 0.2811]], "relaxed_in": "r²SCAN+rVV10", "starting_structure": "a measured one from the Crystallography Open Database"}, "values": {"filled_shells": {"Ba 5p": {"electrons_per_atom": 6.0, "centre_eV": -12.93, "lower_mark_eV": -13.3, "upper_mark_eV": -12.1}, "Sn 5s": {"electrons_per_atom": 1.3, "centre_eV": -7.81, "lower_mark_eV": -11.2, "upper_mark_eV": -4.2}, "Sn 5p": {"electrons_per_atom": 2.4, "centre_eV": null, "lower_mark_eV": null, "upper_mark_eV": -1.5}, "P 3p": {"electrons_per_atom": 4.4, "centre_eV": -1.61, "lower_mark_eV": -4.6, "upper_mark_eV": -0.4}}, "shares_within_0.3_eV_of_the_valence_band_top_percent": {"P 3p": 73, "Ba 5d": 11, "Sn 5p": 7, "Sn 5s": 3, "the rest": 6}, "shares_within_0.3_eV_of_the_conduction_band_bottom_percent": {"Ba 5d": 59, "P 3p": 16, "Sn 5p": 9, "Sn 5s": 9, "the rest": 7}, "shares_of_the_highest_filled_state_percent": {"P 3p": 70, "Sn 5p": 10, "Ba 5d": 10, "Sn 5s": 4, "the rest": 6}, "shares_of_the_lowest_empty_state_percent": {"Ba 5d": 62, "P 3p": 15, "Sn 5p": 10, "Sn 5s": 7, "the rest": 7}}, "ground_state": {"method": "r²SCAN+rVV10", "program": "our DFT code", "energy_above_hull_meV_per_atom": 0, "magnetic_order": "none"}, "notes_on_the_results": {"notes": ["Part of Sn 5p lies far down, among the s bands, which pull its lower mark down to −9.9 eV, and can pull its centre too, which comes out at −4.07 eV, so neither is given as a value.", "The highest energy at which Ba 5p holds most of the states is −12.60 eV, and the next band begins 1.00 eV above that.", "The remaining notes are on the crystal's structure and ground state.", "At its size, the gap in r²SCAN+rVV10 is typically 20 to 40% too narrow, by our tests, and can be under half the real one."]}, "run_times": {"this_property": ["Our DFT code, r²SCAN+rVV10 single point with density of states, 2 runs (36 atoms, 48 k-points, 192-point k-mesh for the density of states): 3.5 to 3.6 min each on 16 vCPUs (AMD EPYC).", "Of these, the runs added for the analysis of the shells (methods run: r²SCAN+rVV10) used 58 vCPU-minutes.", "Of these, the runs added for the analysis of the band edges (methods run: r²SCAN+rVV10) used 56 vCPU-minutes.", "A calculation may also rest on runs that weren't added for it."]}}